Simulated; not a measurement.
{"formula": "LaY2Pd2Al7", "space_group": "R-3m", "property": "optical response and colour of a metal", "method": {"name": "r²SCAN", "program": "dft", "known_error": "In our tests on 21 metals, its reflectance near 633 nm missed the measured one by 4 percentage points in the median, but by 19 to 28 in copper, TiN and AuAl₂, and in an earlier test by 38 in VN."}, "notes": ["The spectrum is that of independent particles, without local fields or spin–orbit coupling. The free electrons' damping isn't calculated, but taken as 0.1 eV. The transitions between bands are smeared by 0.1 eV, and their lifetimes, which would smooth peaks and dips, are left out.", "A reflectance is a flat surface's at normal incidence, and the colour is that of its mirror reflection in daylight. They and ε are means over polarisations. The film is free-standing and has that mean ε, and the sunlight is AM1.5G. The sphere is far smaller than the wavelength, and a value for a range is a mean over photon energy.", "r²SCAN misplaces the f levels of La, so the transitions from or to them are unreliable.", "The lowest plasmon is taken as the first energy at which ε₁ rises through zero with an ε₂ under 2, or under 5 if that zero is sharp. The strongest peak of energy loss can lie far higher. Over 8 eV ε₁ often grazes zero, so the plasmon can be many eV wide, and another zero could have counted. Its energy hasn't been tested against measurement."], "structure": {"cell": {"a": 5.553, "c": 26.108}, "sites": [["La", "3a", 0, 0, 0], ["Y", "6c", 0, 0, 0.1438], ["Pd", "6c", 0, 0, 0.336], ["Al", "3b", 0, 0, 0.5], ["Al", "18h", 0.1632, 0.8368, 0.2533]], "relaxed_in": "r²SCAN", "starting_structure": "a guess, made by putting other elements into another crystal's structure, and relaxing or resizing it with learned potentials"}, "values": {"unscreened_plasma_energy_of_free_electrons_eV": 4.03, "least_unscreened_plasma_energy_over_polarisations_eV": 3.13, "polarisation_of_plasmon_and_onset": "across c", "lowest_plasmon_eV": 14.27, "interband_onset_eV": null, "reflectance_percent": {"450 nm": 53, "550 nm": 52, "633 nm": 52, "650 nm": 51}, "permittivity_at_633_nm": {"ε1": 4.1, "ε2": 22}, "interband_ε2": {"0.5 eV": 65, "0.75 eV": 39, "1 eV": 29, "1.25 eV": 17, "1.5 eV": 17, "2 eV": 22, "3 eV": 14, "5 eV": 7.8}, "colour_CIELAB": {"L*": 78, "a*": 0, "b*": 0, "C*": 0}, "sunlight_absorbed_by_an_opaque_piece_percent": 43, "daylight_through_a_10_nm_film_percent": 22, "width_of_hyperbolic_range_eV": 0.0, "absorption_of_a_small_sphere_in_water_um2_per_um3": {"400 to 700 nm": 14, "700 to 1350 nm": 6.9}, "mean_interband_ε2_from_800_to_2500_nm": 31}, "ground_state": {"method": "r²SCAN", "program": "dft", "energy_above_hull_meV_per_atom": 0, "magnetic_order": "none"}, "notes_on_the_results": {"notes": ["The free electrons' plasma energy is 4.03 eV (4.4 across c and 3.1 along c). The plasmon is given for light polarised across c, where the crystal conducts best. That polarisation's ε₁ first rises through zero at 1.44 eV, but with an ε₂ of 17 that is too damped to count as a plasmon. The lowest zero that is sharp, or has little loss, is the plasmon at 14.27 eV.", "Up to 8 eV, the mean ε₂ of the transitions between bands has a local peak of 22 at 2.0 eV. For light polarised across c, the ε₂ of the transitions between bands is already over 1 at 0.3 eV, the lowest energy that is looked at, so no onset is given. A clear window, in which it stays under 1 just above the plasmon, is looked for only where the plasmon lies under 5 eV.", "The absorption of a small sphere of it in water has no strong, clear peak between 0.5 and 5 eV, but rises to 68 μm² per μm³ by 5 eV. The sphere's plasmon needs ε₁ near −3.5 and a small ε₂.", "From 1.45 eV to 1.54 eV, ε₁ is negative for one polarisation and positive for another, and that is the widest of several such stretches. But to count as hyperbolic it has to be larger in size than ε₂ in both, and no such range is 0.05 eV wide. Within that stretch it comes nearest at 1.50 eV, where ε is 1.0 + 17i across c and −1.4 + 19i along c."]}, "run_times": {"this_property": ["r²SCAN single point with independent-particle optics (12 atoms, 256 k-points, 147 bands, k·p interpolation between the k-points): 84 s on 4 vCPUs (AMD EPYC)."]}}